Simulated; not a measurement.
{"formula": "RbTlPbBr6", "space_group": "P312", "property": "effective masses", "method": {"name": "r²SCAN+rVV10 without spin–orbit coupling or phonons, as the bare bands' conductivity masses, averaged over each edge's carriers at 300 K", "program": "The DFT code and BoltzTraP2 26.3.1", "known_error": "We have no test on bands as narrow as its holes', whose masses depend strongly on the functional, and whose real carriers often hop as small polarons, while in our tests the electrons' masses of 12 semiconductors were 8% off HSE06's."}, "notes": ["A carrier's mass is the harmonic mean over directions.", "The distance to the next band is the least at one k-point, among the states within 0.1 eV of the edge.", "Spin–orbit coupling on its heavy atoms can change the masses markedly.", "Coordinates of k are in the reciprocal axes of the conventional cell.", "The remaining notes are on the crystal's structure and ground state.", "The gap of a halide in r²SCAN+rVV10 is typically 25 to 35% too narrow, by our tests."], "structure": {"cell": {"a": 7.546, "c": 7.013}, "sites": [["Rb", "1a", 0, 0, 0], ["Tl", "1d", "1/3", "2/3", 0.5], ["Pb", "1f", "2/3", "1/3", 0.5], ["Br", "6l", 0.0257, 0.3855, 0.2656]], "relaxed_in": "r²SCAN+rVV10", "starting_structure": "a calculated one from the Alexandria database"}, "values": {"electron_mass_mₑ": 1.0, "electron_masses_by_direction_mₑ": {"in the ab plane": 1.2, "along c": 0.82}, "electron_density_of_states_mass_mₑ": 0.96, "effective_density_of_conduction_states_at_300_K_per_cm3": 2.3e+19, "conduction_bottom_at": "Γ", "distance_to_the_next_conduction_band_eV": 2.72, "hole_mass_mₑ": 6.1, "hole_masses_by_direction_mₑ": {"in the ab plane": 7.3, "along c": 4.5}, "hole_density_of_states_mass_mₑ": 7.1, "effective_density_of_valence_states_at_300_K_per_cm3": 4.7e+20, "valence_top_at": "near k = (0.67, −0.33, 0.26)", "distance_to_the_next_valence_band_eV": 0.51}, "ground_state": {"method": "r²SCAN+rVV10", "program": "dft", "energy_above_hull_meV_per_atom": 49, "magnetic_order": "none"}, "run_times": {"this_property": ["r²SCAN+rVV10 single point with band energies, 2 runs (9 atoms, 36 k-points): 7 s (bands at 1 k-point) and 10 s (bands at 24 k-points) on 4 vCPUs (AMD EPYC).", "r²SCAN+rVV10 single point with band energies, 4 runs (9 atoms, 36 k-points): from 4 s (bands at 46 k-points) to 41 s (bands at 154 k-points) on 16 vCPUs, summing to 73 s.", "BoltzTraP2, band interpolation and Boltzmann transport (9 atoms, 2 bands, 184 irreducible k-points): 4 s on 4 vCPUs (Intel Xeon).", "Together these used 21 vCPU-minutes."]}}